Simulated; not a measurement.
{"material": "amorphous SiO₂/largely crystalline HfO₂ with an oxide layer of 75% Ta and 25% Sr", "family": "dipole layers between amorphous silica and largely crystalline hafnia", "design": {"dopant": "Ta", "codopant": "Sr", "share": 25}, "added_cations_1e14_per_cm2": {"Sr": 1.81, "Ta": 5.44}, "method": "Learned potentials made this structure. NEP89 quenched the two films, and PET-MAD relaxed them, and then, with every mass set to 25 u, melted the middle of the stack at 5000 K, held it at 3200 K for 4.5 ps, cooled it to 1400 K in 9 ps and then to 100 K, and relaxed it. r²SCAN at 500 eV (PAW, Γ point, dipole correction) then relaxed it for up to 12 steps, towards 0.12 eV/Å. Atoms tagged 0 stayed where the potentials put them, and those tagged 2 moved as one body. The undoped stacks' and crystalline oxides' values were calculated beforehand in the DFT code, with the same PAW files. A threshold shift is the vacuum step of a blank, which is the same stack with a layer of HfO₂, less this stack's.", "check_against_measurements": "This method missed its check: for six elements, differences between mean shifts were 0.32 V off, where 0.25 was allowed and predicting no change gives 0.44. That supports a large change's direction, and not its size. The other quantities are unchecked. Measured with Sr alone, in other stacks: the most negative of five caps of unknown dose (Kirsch et al., Applied Physics Letters, 2008), whose shifts were 0.25 to 0.6 V in size (Sivasubramani et al., VLSI Symposium 2007).", "limits": "There is no silicon channel, gate metal or fixed charge, and the layer was put at the interface by hand. The potentials have no explicit long-range electrostatics. PET-MAD's energies favour large dipoles more than r²SCAN's do, so it probably exaggerates differences between layers. The slab's free faces can set its gap. The melt's height is fixed by an assumed volume for each oxide, which the added thickness mostly repeats.", "note": "This is one small glass. Its step scatters from glass to glass by 0.6 to 1.2 V, depending on the layer, so only the mean of many is a prediction. A state's shares are as the DFT code divides it among the atoms, and another division would give other shares.", "zero_of_the_shifts": "The blank only adds HfO₂ to HfO₂, which should shift nothing, yet its vacuum step lies 0.26 ± 0.05 V from that of the stack with no layer, for an unknown cause. So the zero of these shifts is unsure by about that much, and those from the blank were mostly more negative than the measured ones.", "threshold_shift_of_all_cells_V": {"mean": -0.465, "standard_error": 0.065, "cells": 127, "mean_from_the_stack_with_no_layer": -0.205}, "r2SCAN": {"vacuum_step_hafnia_less_silica_eV": -1.553, "slab_gap_eV": 3.722, "highest_filled_state_shares": {"O": 0.95, "Si": 0.0, "Hf": 0.04, "Sr": 0.0, "Ta": 0.01}, "lowest_empty_state_shares": {"O": 0.39, "Si": 0.0, "Hf": 0.27, "Sr": 0.0, "Ta": 0.34}, "threshold_shift_V": -0.092, "largest_force_left_eV_per_angstrom": 0.518, "dopants": {"Sr": {"effective_coordination_number": 5.73, "oxygen_bond_angstrom": 2.555, "share_of_its_oxygens_on_Si": 0.31, "share_of_its_oxygens_on_Hf": 0.54}, "Ta": {"effective_coordination_number": 5.43, "oxygen_bond_angstrom": 1.96, "share_of_its_oxygens_on_Si": 0.08, "share_of_its_oxygens_on_Hf": 0.68}}, "Si_O_Si_bridges": 45, "oxygens_on_one_Si": 6, "O_O_bonds": 0}, "structure_from_the_learned_potentials": {"cell_angstrom": [10.5, 10.5, 30.0], "elements": "O O O O O O Si Si Si O O O Si O Si Si Si Si O O O O O Si O O O Si O O Si O O O Si O O O Si O O Si O O O O O Si Si O Si O O O O O Si O O Si O Si O Si Si Si O O Si O O O O Hf Hf O Hf Hf O O Hf O O O Hf O O O O O O O Hf O Hf O O O O O Hf Hf O O O Hf Hf Hf O Hf O Hf O O O Hf O Hf O O O O O Hf O O O O O Hf O O Hf O Hf O O O Hf O O Hf Hf O O Sr O Ta O Sr Ta O Ta O O O O Ta O O O Ta O O O Ta O O O", "tags": "1100110000001101000110000111010110110110110000010000101110000101010101111222211212222121212221212122212221121111211212122121111222121111111122121111111111111111111111111", "positions_angstrom": [[0.202, 5.991, 12.495], [3.738, 4.897, 10.843], [2.245, 6.961, 6.132], [9.739, 0.756, 5.345], [0.772, 1.427, 11.243], [2.523, 1.752, 17.947], [4.377, 3.445, 6.913], [8.325, 4.834, 6.694], [2.793, 5.748, 7.06], [3.972, 4.904, 6.281], [1.731, 2.239, 8.983], [9.006, 8.667, 5.673], [5.277, 10.253, 12.328], [4.519, 8.924, 12.873], [6.05, 4.673, 8.921], [7.911, 0.158, 11.418], [5.438, 9.182, 6.75], [8.047, 7.608, 6.47], [8.058, 1.578, 7.116], [0.805, 4.086, 10.725], [3.647, 7.493, 10.826], [2.16, 9.079, 7.882], [0.265, 2.458, 6.922], [9.608, 6.411, 8.704], [4.755, 3.789, 8.474], [7.024, 3.845, 9.936], [2.468, 7.474, 13.322], [0.469, 10.314, 11.414], [3.973, 8.956, 6.074], [8.911, 4.065, 11.785], [6.451, 1.424, 6.994], [7.675, 1.768, 11.434], [0.535, 5.072, 14.996], [10.213, 9.863, 7.552], [10.132, 5.044, 11.339], [9.486, 2.594, 9.695], [1.187, 9.284, 5.475], [5.596, 6.083, 9.543], [5.127, 2.319, 14.118], [9.506, 5.06, 7.806], [9.481, 6.05, 10.248], [4.06, 4.702, 12.459], [5.422, 9.258, 8.393], [1.712, 4.614, 7.532], [3.032, 2.526, 6.8], [6.487, 8.022, 6.343], [5.645, 2.652, 6.282], [3.999, 6.228, 9.864], [9.346, 2.083, 6.256], [3.34, 6.514, 8.373], [2.411, 8.58, 6.347], [6.914, 4.845, 7.54], [6.872, 10.062, 12.536], [8.411, 7.38, 8.079], [0.606, 9.553, 9.979], [7.413, 10.1, 9.971], [0.588, 2.568, 10.14], [0.404, 7.352, 8.476], [8.251, 6.157, 5.757], [1.647, 2.975, 7.554], [6.047, 0.08, 6.19], [3.826, 7.518, 12.448], [5.942, 1.275, 8.527], [8.238, 3.073, 10.671], [10.173, 9.781, 5.931], [5.912, 10.408, 9.412], [8.738, 3.546, 5.772], [4.977, 0.03, 10.75], [0.667, 8.96, 8.496], [5.104, 3.531, 12.98], [1.375, 9.757, 12.546], [4.692, 0.938, 13.28], [2.06, 4.622, 21.02], [1.96, 4.415, 23.122], [8.957, 4.409, 23.128], [0.208, 0.273, 22.831], [0.213, 6.998, 24.224], [6.472, 7.149, 20.719], [7.376, 2.182, 18.682], [7.211, 5.524, 22.844], [8.87, 3.504, 19.189], [7.211, 0.275, 22.838], [5.462, 5.854, 24.655], [0.192, 2.995, 22.64], [3.709, 1.745, 24.224], [4.56, 7.244, 19.81], [1.958, 0.605, 24.641], [8.395, 4.873, 17.759], [5.457, 3.043, 24.608], [0.189, 7.34, 19.123], [1.968, 8.298, 24.587], [3.727, 8.247, 22.635], [0.204, 1.746, 24.223], [4.909, 1.126, 17.321], [3.718, 7.0, 24.223], [5.744, 4.155, 17.154], [8.964, 8.296, 24.601], [1.991, 7.081, 15.902], [1.964, 5.858, 24.647], [1.951, 3.045, 24.59], [5.463, 9.66, 23.119], [9.196, 8.879, 19.066], [8.96, 0.6, 24.648], [3.712, 0.275, 22.829], [5.468, 8.296, 24.598], [7.38, 0.847, 20.277], [8.335, 8.315, 15.502], [5.463, 4.409, 23.131], [2.855, 8.659, 18.594], [0.381, 1.324, 17.112], [9.086, 1.995, 20.606], [10.447, 6.623, 20.877], [5.454, 0.6, 24.646], [8.602, 7.472, 20.584], [1.867, 1.793, 20.87], [7.207, 1.746, 24.23], [1.697, 10.273, 16.722], [8.959, 9.659, 23.121], [5.644, 1.455, 20.956], [8.966, 5.853, 24.652], [3.717, 2.996, 22.642], [7.484, 10.026, 18.764], [3.715, 5.522, 22.839], [1.944, 3.56, 14.882], [2.519, 4.157, 16.637], [9.395, 4.872, 20.672], [5.401, 5.347, 21.035], [8.95, 3.043, 24.606], [7.205, 2.993, 22.645], [1.961, 9.664, 23.115], [3.994, 9.16, 16.435], [0.209, 5.521, 22.838], [3.788, 2.03, 20.633], [3.835, 2.567, 15.112], [0.238, 0.805, 20.711], [10.488, 3.028, 18.228], [9.005, 9.983, 21.01], [6.827, 6.805, 18.774], [7.054, 0.971, 16.719], [9.013, 1.092, 16.576], [0.207, 8.246, 22.638], [7.215, 7.0, 24.23], [4.045, 3.089, 17.351], [7.217, 8.244, 22.64], [0.002, 0.016, 18.878], [2.534, 10.232, 14.403], [2.666, 4.438, 13.23], [6.759, 5.743, 17.228], [0.973, 1.923, 15.251], [0.498, 5.513, 17.453], [3.483, 8.735, 20.506], [4.665, 6.184, 12.87], [3.319, 10.477, 17.747], [7.066, 9.763, 15.748], [5.471, 9.056, 21.05], [2.871, 5.962, 18.428], [3.77, 0.109, 19.683], [0.903, 6.701, 14.102], [6.401, 2.044, 15.06], [10.079, 7.921, 14.469], [3.996, 3.613, 19.393], [3.48, 5.546, 20.2], [9.374, 10.198, 11.805], [9.172, 8.288, 17.18], [2.305, 7.069, 20.819], [3.386, 7.405, 17.103], [1.824, 9.618, 21.079], [7.454, 6.575, 15.677], [4.964, 6.605, 16.696]]}, "structure_after_r2SCAN": {"cell_angstrom": [10.5, 10.5, 30.0], "elements": "O O O O O O Si Si Si O O O Si O Si Si Si Si O O O O O Si O O O Si O O Si O O O Si O O O Si O O Si O O O O O Si Si O Si O O O O O Si O O Si O Si O Si Si Si O O Si O O O O Hf Hf O Hf Hf O O Hf O O O Hf O O O O O O O Hf O Hf O O O O O Hf Hf O O O Hf Hf Hf O Hf O Hf O O O Hf O Hf O O O O O Hf O O O O O Hf O O Hf O Hf O O O Hf O O Hf Hf O O Sr O Ta O Sr Ta O Ta O O O O Ta O O O Ta O O O Ta O O O", "tags": "1100110000001101000110000111010110110110110000010000101110000101010101111222211212222121212221212122212221121111211212122121111222121111111122121111111111111111111111111", "positions_angstrom": [[0.215, 6.222, 12.271], [3.686, 4.949, 10.71], [2.245, 6.961, 6.132], [9.739, 0.756, 5.345], [0.882, 1.337, 11.28], [2.142, 2.201, 18.0], [4.377, 3.445, 6.913], [8.325, 4.834, 6.694], [2.793, 5.748, 7.06], [3.972, 4.904, 6.281], [1.731, 2.239, 8.983], [9.006, 8.667, 5.673], [5.23, 10.292, 12.328], [4.504, 8.95, 12.865], [6.05, 4.673, 8.921], [7.847, 0.224, 11.411], [5.438, 9.182, 6.75], [8.047, 7.608, 6.47], [8.058, 1.578, 7.116], [0.793, 4.057, 10.753], [3.687, 7.563, 10.788], [2.16, 9.079, 7.882], [0.265, 2.458, 6.922], [9.608, 6.411, 8.704], [4.755, 3.789, 8.474], [7.051, 3.866, 9.934], [2.481, 7.453, 13.277], [0.403, 10.255, 11.43], [3.973, 8.956, 6.074], [8.935, 4.096, 11.824], [6.451, 1.424, 6.994], [7.602, 1.822, 11.463], [0.358, 5.597, 14.718], [10.213, 9.863, 7.552], [10.138, 5.08, 11.316], [9.502, 2.521, 9.797], [1.187, 9.284, 5.475], [5.622, 6.103, 9.523], [4.799, 2.438, 14.003], [9.506, 5.06, 7.806], [9.399, 5.994, 10.206], [3.946, 4.753, 12.318], [5.422, 9.258, 8.393], [1.712, 4.614, 7.532], [3.032, 2.526, 6.8], [6.487, 8.022, 6.343], [5.645, 2.652, 6.282], [4.028, 6.293, 9.828], [9.346, 2.083, 6.256], [3.34, 6.514, 8.373], [2.411, 8.58, 6.347], [6.914, 4.845, 7.54], [6.834, 10.106, 12.553], [8.411, 7.38, 8.079], [0.606, 9.526, 9.995], [7.382, 10.124, 9.978], [0.618, 2.522, 10.192], [0.404, 7.352, 8.476], [8.251, 6.157, 5.757], [1.647, 2.975, 7.554], [6.047, 0.08, 6.19], [3.824, 7.539, 12.42], [5.942, 1.275, 8.527], [8.243, 3.103, 10.715], [10.173, 9.781, 5.931], [5.886, 10.416, 9.408], [8.738, 3.546, 5.772], [4.952, 0.046, 10.743], [0.667, 8.96, 8.496], [4.93, 3.55, 12.81], [1.077, 9.509, 12.662], [4.561, 0.978, 13.212], [1.474, 4.887, 20.708], [1.275, 4.751, 22.836], [8.272, 4.745, 22.842], [-0.477, 0.61, 22.544], [-0.472, 7.335, 23.937], [5.791, 7.593, 20.339], [6.81, 2.592, 18.422], [6.526, 5.86, 22.557], [8.3, 3.909, 18.904], [6.526, 0.611, 22.551], [4.777, 6.191, 24.368], [-0.493, 3.332, 22.353], [3.024, 2.082, 23.937], [3.87, 7.672, 19.267], [1.273, 0.942, 24.354], [7.884, 5.326, 17.509], [4.772, 3.379, 24.322], [-0.469, 7.727, 18.89], [1.283, 8.635, 24.3], [3.042, 8.584, 22.349], [-0.481, 2.083, 23.936], [4.442, 1.435, 17.177], [3.033, 7.337, 23.937], [5.331, 4.531, 16.854], [8.278, 8.632, 24.314], [1.492, 7.718, 15.707], [1.279, 6.195, 24.36], [1.266, 3.381, 24.303], [4.778, 9.996, 22.833], [8.604, 9.269, 18.729], [8.274, 0.937, 24.362], [3.027, 0.611, 22.542], [4.783, 8.633, 24.312], [6.743, 1.287, 20.023], [7.836, 8.677, 15.124], [4.778, 4.746, 22.845], [2.081, 9.1, 18.344], [-0.134, 1.792, 16.867], [8.469, 2.396, 20.33], [9.697, 7.019, 20.63], [4.769, 0.936, 24.36], [7.922, 7.894, 20.295], [1.218, 2.098, 20.727], [6.522, 2.083, 23.944], [1.308, 10.876, 16.424], [8.274, 9.996, 22.835], [4.959, 1.898, 20.58], [8.281, 6.189, 24.366], [3.032, 3.332, 22.356], [6.878, 10.456, 18.47], [3.03, 5.859, 22.552], [1.618, 3.956, 14.65], [2.284, 4.534, 16.358], [8.681, 5.252, 20.441], [4.705, 5.894, 20.736], [8.265, 3.38, 24.32], [6.52, 3.33, 22.359], [1.276, 10.001, 22.829], [3.576, 9.518, 16.388], [-0.476, 5.857, 22.551], [3.067, 2.431, 20.242], [3.404, 2.648, 14.865], [-0.416, 1.154, 20.456], [9.957, 3.467, 17.984], [8.337, 10.372, 20.715], [6.264, 7.275, 18.418], [6.602, 1.19, 16.612], [8.553, 1.37, 16.366], [-0.478, 8.582, 22.351], [6.53, 7.337, 23.944], [3.701, 3.424, 17.128], [6.532, 8.581, 22.354], [-0.571, 0.381, 18.598], [2.452, 10.454, 14.304], [2.516, 4.498, 12.977], [6.24, 6.172, 16.895], [0.41, 2.514, 15.086], [-0.158, 6.021, 17.083], [2.778, 9.054, 20.233], [4.642, 6.178, 12.778], [2.804, 10.87, 17.604], [6.53, 10.057, 15.518], [4.765, 9.373, 20.758], [2.097, 6.323, 18.156], [3.132, 0.425, 19.535], [0.633, 7.248, 13.831], [6.02, 2.329, 15.014], [9.58, 8.228, 14.144], [3.524, 4.1, 19.101], [2.816, 5.893, 19.876], [9.316, 10.28, 11.756], [8.609, 8.624, 16.855], [1.672, 7.397, 20.555], [2.864, 7.776, 16.998], [1.117, 9.939, 20.801], [6.918, 6.954, 15.322], [4.389, 6.917, 16.466]]}, "run_times": ["melt and quench of 2 cells with the learned potential PET-MAD, 64 runs (169 atoms): 2,132 to 3,980 s each on 4 vCPUs (AMD EPYC, Intel Xeon).", "r²SCAN relaxation, 128 runs (169 atoms): 130 to 752 s each on 16 vCPUs (AMD EPYC, Intel Xeon).", "HSE06 single point, 4 runs (169 atoms): 419 to 652 s each on 16 vCPUs (AMD EPYC)."]}